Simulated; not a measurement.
{"formula": "MgTe", "space_group": "R3m", "property": "band gap", "method": {"name": "HSE06, without phonons or spin–orbit coupling, but for the values that name the coupling", "program": "dft", "known_error": "In our tests on 150 semiconductors to which it gave 1 to 4 eV, HSE06 missed the measured gap by 0.3 eV on average, and was up to about 1 eV too narrow in ionic ones."}, "notes": ["The change that spin–orbit coupling makes to the gap is from HSE06 made self-consistent with it.", "In our tests on 16 gaps under 4 eV, HSE06 with the coupling was 0.2 eV narrower than measured on average, and it can be 1 eV narrower in an ionic crystal."], "structure": {"cell": {"a": 4.559, "c": 33.413}, "sites": [["Mg", "3a", 0, 0, 0], ["Mg", "3a", 0, 0, 0.222], ["Mg", "3a", 0, 0, 0.4444], ["Te", "3a", 0, 0, 0.0835], ["Te", "3a", 0, 0, 0.3056], ["Te", "3a", 0, 0, 0.528]], "relaxed_in": "r²SCAN+rVV10", "starting_structure": "a calculated one from the Alexandria database"}, "values": {"band_gap_eV": 3.35, "gap_type": "direct", "valence_top_at": "Γ", "conduction_bottom_at": "Γ", "least_direct_gap_eV": 3.35, "band_gap_with_spin_orbit_eV": 3.07, "least_direct_gap_with_spin_orbit_eV": 3.07}, "measured": ["Measured on MgTe (phase not stated): band gap 3.49 eV.", "Measured on MgTe (F-43m): band gap 3.6 eV.", "Measured on MgTe (phase not stated): band gap 3.5 eV (approximate).", "Measured on MgTe (zincblende, F-43m): band gap 3.4 eV (direct, low temperature).", "Measured on MgTe (F-43m): band gap 3.5 eV (quoted in the Experimental column of Table 1)."], "ground_state": {"method": "r²SCAN+rVV10", "program": "dft", "energy_above_hull_meV_per_atom": 0, "band_gap_eV": 3.13, "band_gap_with_spin_orbit_eV": 2.88, "magnetic_order": "none"}, "run_times": {"this_property": ["HSE06 single point with band energies (6 atoms, 32 k-points, bands at 1 k-point): 16 s on 16 vCPUs (AMD EPYC).", "HSE06 single point (6 atoms, 25 k-points): 7 s on 16 vCPUs (AMD EPYC).", "HSE06+SOC single point (6 atoms, 25 k-points): 29 s on 16 vCPUs (AMD EPYC).", "Together these used 14 vCPU-minutes."]}}